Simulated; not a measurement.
{"formula": "MgZn3S4", "space_group": "P-43m", "property": "doping limits", "method": {"name": "r²SCAN supercells of the charged native defects, at one k-point, corrected for their size, and set against HSE06's band edges", "program": "VASP 6.6.1, with our DFT code for the band edges and the permittivity, and pydefect 0.10.1 for the correction", "known_error": "Where two crystals' limits differed by 0.75 eV or more, the one with the lower value had reached the higher measured carrier density in 26 of 26 p-type pairs, mostly against three oxides, and 36 of 47 n-type ones, and in wide gaps the limits can be too hopeful by 0.7 eV or more."}, "notes": ["The limits are from vacancies of Mg, Zn and S; interstitial Mg, Zn and S; the antisites S on Mg, S on Zn, Mg on S and Zn on S. Net charges are in brackets, with any spin. With its electrons paired, each is taken at its usual charges, or, if it has none, at growing charges of both signs, up to one that is too great for it, and beyond 4 only as far as its ions' full charges lead. Unpaired electrons are tried where one of those states has a level for them. A listed state needn't be the defect's stable one anywhere in the gap, and at a high charge may include carriers that the host traps beside it. The supercell has 48 atoms, and its images lie 9.5 Å apart. There, at one mean-value k-point, away from Γ, VASP relaxed 63 defect structures with PBEsol, and then, with r²SCAN, each defect's best at each charge that it held. A relaxation stops, often at its first step in the second functional, once it is predicted to gain under 4 meV more in the first or 8 meV in the second, and that gain is counted. One that runs out of steps may have up to 50 meV left. The size correction (after Kumagai and Oba) uses a static permittivity of 8.0.", "A limit is the Fermi level at which the first of these native defects costs nothing, and says nothing of whether a dopant dissolves or is shallow.", "The remaining notes are on the crystal's structure and ground state.", "The gap in r²SCAN is typically 20 to 30% too narrow, by our tests."], "caution": "Some of these results are doubtful; see the notes after them.", "structure": {"cell": {"a": 5.458}, "sites": [["Mg", "1a", 0, 0, 0], ["Zn", "3c", 0, 0.5, 0.5], ["S", "4e", 0.2562, 0.2562, 0.2562]], "relaxed_in": "r²SCAN", "starting_structure": "a calculated one from the Materials Project"}, "values": {"host_band_gap_eV": 3.57, "p_type_limit_above_valence_band_eV": -0.04, "n_type_limit_below_conduction_band_eV": 0.08, "growth_for_these_limits": "the best for each doping"}, "ground_state": {"method": "r²SCAN", "program": "our DFT code", "energy_above_hull_meV_per_atom": 19, "magnetic_order": "none"}, "notes_on_the_results": {"notes": ["Aligned by the mean electrostatic potential, HSE06's valence-band top lies 0.46 eV below r²SCAN's, and its conduction-band bottom 0.17 eV above r²SCAN's, whose gap is 2.94 eV with the supercell's settings. The chemical potentials are bounded by the crystal's competing phases, calculated in our DFT code with r²SCAN at 0 K. Any lower form of its own formula is ignored. These energies put the crystal 19 meV per atom above its competing phases of other formulas, which is within the functional's error, so it is taken as level with them, which narrows the chemical potentials' range or fixes them.", "p-type limit: −0.04 eV, counted from the valence-band top into the gap, and so inside the band. Only with the Fermi level there would interstitial Mg (2+) cost nothing. In a gap this wide, the error in that edge leaves it open whether p-type doping is hindered. This is with chemical potentials, counted from the elements at 0 K, of −3.35 eV for Mg, −1.96 eV for Zn and 0.00 eV for S, in equilibrium with elemental S, solid MgS from the Materials Project and solid ZnS from the Materials Project.", "In that growth, with the Fermi level at the valence-band top, the formation energies, in the order in which the donors would pin it, are 0.07 eV for interstitial Mg (2+), 0.12 eV for interstitial Zn (2+), 0.55 eV for the S vacancy (2+), 1.02 eV for S on Mg (3+, spin 1/2), 2.00 eV for S on Mg (4+), 1.01 eV for S on Mg (2+), 1.55 eV for S on Zn (3+, spin 1/2), 2.57 eV for Zn on S (4+), 2.58 eV for S on Zn (4+), 1.33 eV for S on Zn (2+), 2.86 eV for Mg on S (4+), 2.95 eV for Zn on S (3+, spin 1/2), 3.23 eV for Mg on S (3+, spin 1/2), 1.37 eV for S on Zn (+, spin 1/2), 1.38 eV for S on Mg (+, spin 1/2), 3.13 eV for Zn on S (2+), 3.97 eV for Mg on S (2+), 2.63 eV for the S vacancy (+, spin 1/2), 3.71 eV for interstitial Zn (+, spin 1/2), 3.75 eV for interstitial Mg (+, spin 1/2), 4.99 eV for Zn on S (+, spin 1/2) and 6.01 eV for Mg on S (+, spin 1/2). Where a defect costs more at a greater charge, by these energies it never takes that charge with the Fermi level in the gap. Interstitial Mg (2+) has 4 S at 2.33 Å.", "n-type limit: 0.08 eV, counted from the conduction-band bottom into the gap. With the Fermi level there, the Mg vacancy (2−) costs nothing. The mean of this limit and that from DD-RSH-CAM's edge is too near zero to tell whether n-type doping is hindered. This is with chemical potentials, counted from the elements at 0 K, of −1.39 eV for Mg, 0.00 eV for Zn and −1.96 eV for S, in equilibrium with elemental Zn, solid MgS from the Materials Project and solid ZnS from the Materials Project.", "In that growth, with the Fermi level at the conduction-band bottom, the formation energies, in the order in which the acceptors would pin it, are −0.16 eV for the Mg vacancy (2−), −0.05 eV for the Zn vacancy (2−), 1.75 eV for the S vacancy (2−), 2.82 eV for the S vacancy (3−, spin 1/2), 3.92 eV for Zn on S (3−, spin 1/2), 2.68 eV for Zn on S (2−), 5.40 eV for Zn on S (4−), 6.45 eV for Mg on S (4−), 3.39 eV for interstitial S (2−), 5.27 eV for Mg on S (3−, spin 1/2), 3.71 eV for S on Mg (2−), 1.87 eV for the S vacancy (−, spin 1/2), 4.06 eV for Mg on S (2−), 2.06 eV for the Mg vacancy (−, spin 1/2), 2.17 eV for the Zn vacancy (−, spin 1/2), 2.63 eV for Zn on S (−, spin 1/2), 3.64 eV for interstitial S (−, spin 1/2), 4.11 eV for Mg on S (−, spin 1/2) and 4.90 eV for S on Mg (−, spin 1/2). Where a defect costs more at a greater charge, by these energies it never takes that charge with the Fermi level in the gap. For S on Mg (4−) there is only a rough estimate from PBEsol, by which it would pin the Fermi level later. Around the Mg vacancy (2−), its 4 nearest S (at first 2.42 Å away) move about 0.1 Å inwards.", "HSE06 often falls short in a gap this wide. DD-RSH-CAM, a hybrid whose exact exchange follows the crystal's screening in r²SCAN, puts the band edges 4.4 eV apart, by our DFT code and without spin–orbit coupling. With its edges in place of HSE06's, the same defects would give a p-type limit of 0.46 eV and an n-type limit of 0.38 eV. In our tests on four oxides and nitrides, published n-type limits lay within about 0.2 eV of DD-RSH-CAM's, and three p-type ones between the two hybrids'."]}, "run_times": {"this_property": ["Our DFT code, r²SCAN single point (8 atoms, 54 k-points): 6 s on 4 vCPUs (AMD EPYC).", "Our DFT code, HSE06 single point with band energies (8 atoms, 54 k-points, bands at 1 k-point): 13 s on 16 vCPUs (AMD EPYC).", "Our DFT code, r²SCAN single point with band energies (8 atoms, 108 k-points, bands at 4 k-points): 4 s on 4 vCPUs (AMD EPYC).", "Our DFT code, r²SCAN DFPT Γ-point phonons, permittivity and Born charges with their ground state (8 atoms, 5×5×5 k-mesh, further k-points of its own for the field's response): 27 s on 16 vCPUs (Intel Xeon).", "pydefect, finite-size charge corrections, 104 runs: 2 to 4 s each on 4 vCPUs, summing to 3.9 min.", "Our DFT code, r²SCAN DFPT permittivity and Born charges with their ground state (8 atoms, 5×5×5 k-mesh, further k-points of its own for the field's response): 17 s on 4 vCPUs (AMD EPYC).", "Our DFT code, RPA@r²SCAN dielectric matrix at one q-point with its ground state (8 atoms, 4 k-points, 678 empty bands, 150 eV screening cutoff): 6 s on 16 vCPUs (AMD EPYC).", "Our DFT code, DD-RSH-CAM single point (8 atoms, 54 k-points): 16 s on 16 vCPUs (AMD EPYC).", "Our DFT code, DD-RSH-CAM's screened stand-in single point with band energies (8 atoms, 54 k-points, bands at 1 k-point): 13 s on 16 vCPUs (AMD EPYC).", "Its runs, timed or not, include those on the perfect crystal, and any on an element, but not those behind its hull of competing phases."]}}